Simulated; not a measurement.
{"material": "amorphous SiO₂/largely crystalline HfO₂ with an oxide layer of 75% In and 25% Ge", "family": "dipole layers between amorphous silica and largely crystalline hafnia", "design": {"dopant": "Ge", "codopant": "In", "share": 75}, "added_cations_1e14_per_cm2": {"Ge": 1.81, "In": 5.44}, "method": "Learned potentials made this structure. NEP89 quenched the two films, and PET-MAD relaxed them, and then, with every mass set to 25 u, melted the middle of the stack at 5000 K, held it at 3200 K for 4.5 ps, cooled it to 1400 K in 9 ps and then to 100 K, and relaxed it. r²SCAN at 500 eV (PAW, Γ point, dipole correction) then relaxed it for up to 12 steps, towards 0.12 eV/Å. Atoms tagged 0 stayed where the potentials put them, and those tagged 2 moved as one body. The undoped stacks' and crystalline oxides' values were calculated beforehand in the DFT code, with the same PAW files. A threshold shift is the vacuum step of a blank, which is the same stack with a layer of HfO₂, less this stack's.", "check_against_measurements": "This method missed its check: for six elements, differences between mean shifts were 0.32 V off, where 0.25 was allowed and predicting no change gives 0.44. That supports a large change's direction, and not its size. The other quantities are unchecked. No measured shift was compared for Ge. No measured shift was compared for In.", "limits": "There is no silicon channel, gate metal or fixed charge, and the layer was put at the interface by hand. The potentials have no explicit long-range electrostatics. PET-MAD's energies favour large dipoles more than r²SCAN's do, so it probably exaggerates differences between layers. The slab's free faces can set its gap. The melt's height is fixed by an assumed volume for each oxide, which the added thickness mostly repeats.", "note": "This is one small glass. Its step scatters from glass to glass by 0.6 to 1.2 V, depending on the layer, so only the mean of many is a prediction. A state's shares are as the DFT code divides it among the atoms, and another division would give other shares.", "zero_of_the_shifts": "The blank only adds HfO₂ to HfO₂, which should shift nothing, yet its vacuum step lies 0.26 ± 0.05 V from that of the stack with no layer, for an unknown cause. So the zero of these shifts is unsure by about that much, and those from the blank were mostly more negative than the measured ones. This layer's mean shift is negative from the blank and positive from the stack with no layer, so the calculation doesn't show which way it moves a threshold.", "threshold_shift_of_all_cells_V": {"mean": -0.143, "standard_error": 0.076, "cells": 127, "mean_from_the_stack_with_no_layer": 0.118}, "r2SCAN": {"vacuum_step_hafnia_less_silica_eV": -0.709, "slab_gap_eV": 3.154, "highest_filled_state_shares": {"Si": 0.0, "O": 0.95, "Hf": 0.05, "In": 0.0, "Ge": 0.0}, "lowest_empty_state_shares": {"Si": 0.02, "O": 0.6, "Hf": 0.06, "In": 0.27, "Ge": 0.05}, "threshold_shift_V": -0.687, "largest_force_left_eV_per_angstrom": 0.044, "dopants": {"Ge": {"effective_coordination_number": 3.95, "oxygen_bond_angstrom": 1.761, "share_of_its_oxygens_on_Si": 0.12, "share_of_its_oxygens_on_Hf": 0.75}, "In": {"effective_coordination_number": 4.84, "oxygen_bond_angstrom": 2.115, "share_of_its_oxygens_on_Si": 0.19, "share_of_its_oxygens_on_Hf": 0.77}}, "Si_O_Si_bridges": 44, "oxygens_on_one_Si": 8, "O_O_bonds": 0}, "structure_from_the_learned_potentials": {"cell_angstrom": [10.5, 10.5, 29.0], "elements": "Si O O Si O O O O O O O O O O Si O O O O Si O Si O Si O O O Si O O Si O Si Si O O O O O Si O O Si Si Si Si Si O O O O O O Si Si O O O Si Si Si Si O O O O O O Si Si O O O O Hf O O Hf Hf O O Hf O O O O O Hf Hf O O Hf Hf O O Hf O O O O O Hf O O O Hf Hf Hf O O Hf O O O Hf O O O O O O O O Hf O Hf Hf Hf Hf O O O O O O O O Hf Hf Hf Hf O O O In O O O In In O O In O O O Ge O In O O O Ge In O", "tags": "100111110011010010000000101011011001100100010100000110010011110011111001221221222221111112221121211121212221121212221122112211212111221212221111111111111111111111111", "positions_angstrom": [[5.493, 5.422, 9.922], [6.033, 1.217, 6.299], [3.886, 8.082, 8.615], [1.873, 2.325, 11.324], [1.726, 1.15, 12.372], [9.772, 5.062, 12.035], [10.332, 10.135, 9.986], [6.562, 4.297, 10.327], [4.447, 2.524, 8.025], [1.002, 2.716, 5.262], [2.726, 3.466, 12.074], [6.622, 1.764, 10.069], [8.086, 0.843, 7.985], [1.589, 8.055, 9.777], [3.244, 1.565, 8.555], [6.092, 9.52, 7.831], [0.391, 2.893, 11.01], [9.304, 9.105, 8.034], [6.905, 5.936, 6.027], [1.547, 9.244, 5.866], [5.449, 5.414, 8.278], [9.769, 4.477, 8.495], [0.288, 3.91, 7.394], [2.596, 6.413, 5.989], [6.632, 0.443, 12.343], [10.462, 9.365, 5.587], [7.874, 9.995, 10.244], [6.982, 0.121, 7.001], [0.141, 6.56, 17.568], [4.009, 5.125, 10.536], [2.14, 1.703, 5.877], [8.344, 2.881, 11.701], [3.062, 5.011, 11.849], [4.805, 9.402, 8.802], [7.857, 9.764, 5.933], [8.774, 3.354, 9.179], [1.732, 5.95, 11.628], [8.753, 5.523, 7.804], [1.642, 5.239, 5.391], [0.807, 0.003, 13.013], [5.622, 3.816, 6.126], [9.032, 7.354, 5.97], [8.516, 5.862, 6.24], [6.54, 0.286, 10.745], [4.952, 2.414, 6.475], [0.508, 8.813, 10.709], [9.152, 8.893, 6.398], [4.192, 6.049, 5.969], [2.104, 0.169, 5.325], [2.278, 7.878, 5.284], [9.487, 4.816, 5.379], [2.706, 1.895, 10.018], [10.078, 7.519, 11.096], [5.515, 5.344, 6.642], [2.284, 7.912, 8.366], [5.3, 9.832, 10.299], [2.138, 6.531, 7.544], [2.01, 1.713, 7.513], [8.928, 10.266, 9.061], [0.169, 5.994, 11.066], [9.815, 3.427, 12.137], [7.584, 3.071, 10.272], [3.814, 0.082, 8.393], [1.738, 9.137, 7.469], [0.113, 5.336, 9.587], [9.228, 5.494, 14.859], [5.982, 6.718, 10.802], [1.124, 0.1, 14.58], [6.014, 7.246, 12.362], [0.465, 4.179, 5.804], [3.65, 2.209, 5.527], [3.654, 5.501, 13.294], [7.302, 10.046, 23.672], [2.054, 3.035, 23.689], [10.436, 8.194, 18.75], [2.054, 10.039, 23.677], [4.498, 6.532, 23.738], [2.786, 8.52, 19.822], [5.926, 3.035, 22.198], [9.742, 3.039, 23.735], [7.302, 3.042, 23.665], [0.681, 10.04, 22.205], [9.743, 6.542, 23.729], [6.688, 5.117, 15.959], [7.586, 0.05, 15.16], [6.122, 8.693, 17.153], [8.476, 2.855, 19.312], [4.203, 8.277, 16.958], [7.422, 4.691, 19.728], [2.054, 6.542, 23.688], [4.498, 3.03, 23.733], [0.684, 3.041, 22.214], [0.621, 4.973, 19.09], [0.34, 3.788, 17.44], [10.067, 4.79, 21.92], [2.157, 1.237, 19.575], [2.09, 8.287, 21.725], [6.231, 10.128, 20.059], [3.471, 10.29, 19.891], [0.918, 6.879, 20.03], [7.338, 8.289, 21.72], [7.917, 9.866, 13.323], [10.065, 8.291, 21.914], [1.36, 5.453, 15.492], [2.093, 4.792, 21.732], [8.596, 8.29, 23.302], [3.346, 1.282, 23.31], [7.003, 1.375, 19.446], [3.392, 3.743, 16.096], [7.34, 4.797, 21.716], [9.888, 2.089, 18.122], [4.497, 10.032, 23.736], [10.307, 8.989, 16.686], [9.743, 10.04, 23.728], [8.593, 1.29, 23.299], [7.337, 1.29, 21.714], [9.103, 2.439, 16.256], [6.299, 6.317, 20.023], [10.066, 1.293, 21.915], [4.81, 1.283, 21.914], [0.842, 9.774, 19.974], [8.492, 8.315, 18.678], [4.816, 4.786, 21.923], [3.346, 8.282, 23.311], [6.096, 3.1, 20.091], [1.682, 9.99, 16.34], [8.594, 4.79, 23.302], [4.256, 2.023, 16.961], [5.928, 10.036, 22.203], [7.308, 8.181, 12.567], [2.479, 5.349, 18.361], [8.287, 7.759, 15.275], [2.09, 1.295, 21.726], [4.814, 8.284, 21.92], [9.161, 5.409, 19.361], [7.303, 6.541, 23.681], [0.737, 2.902, 19.885], [0.684, 6.54, 22.211], [5.932, 6.536, 22.208], [3.349, 4.783, 23.316], [10.376, 7.076, 15.622], [4.377, 7.792, 18.917], [0.864, 7.689, 14.121], [4.656, 7.966, 12.805], [2.821, 7.582, 13.608], [1.074, 0.924, 17.785], [3.447, 2.379, 18.686], [5.414, 2.627, 15.118], [8.087, 9.393, 16.845], [7.216, 2.028, 15.761], [6.124, 1.743, 17.612], [10.237, 2.928, 13.588], [6.5, 8.227, 19.347], [9.701, 10.461, 12.82], [4.001, 6.357, 16.167], [2.118, 8.557, 17.885], [2.667, 5.247, 16.675], [1.334, 9.242, 12.056], [4.942, 4.678, 14.815], [6.434, 6.011, 13.498], [8.49, 0.55, 18.187], [3.602, 0.181, 16.79], [7.588, 6.149, 14.901], [10.434, 3.832, 15.372], [3.023, 8.713, 15.365]]}, "structure_after_r2SCAN": {"cell_angstrom": [10.5, 10.5, 29.0], "elements": "Si O O Si O O O O O O O O O O Si O O O O Si O Si O Si O O O Si O O Si O Si Si O O O O O Si O O Si Si Si Si Si O O O O O O Si Si O O O Si Si Si Si O O O O O O Si Si O O O O Hf O O Hf Hf O O Hf O O O O O Hf Hf O O Hf Hf O O Hf O O O O O Hf O O O Hf Hf Hf O O Hf O O O Hf O O O O O O O O Hf O Hf Hf Hf Hf O O O O O O O O Hf Hf Hf Hf O O O In O O O In In O O In O O O Ge O In O O O Ge In O", "tags": "100111110011010010000000101011011001100100010100000110010011110011111001221221222221111112221121211121212221121212221122112211212111221212221111111111111111111111111", "positions_angstrom": [[5.424, 5.386, 9.904], [6.033, 1.217, 6.299], [3.886, 8.082, 8.615], [1.805, 2.308, 11.284], [1.644, 1.11, 12.299], [9.746, 5.041, 11.994], [10.326, 10.148, 9.969], [6.502, 4.278, 10.329], [4.447, 2.524, 8.025], [1.002, 2.716, 5.262], [2.608, 3.46, 12.063], [6.598, 1.747, 10.036], [8.086, 0.843, 7.985], [1.572, 8.059, 9.767], [3.244, 1.565, 8.555], [6.092, 9.52, 7.831], [0.328, 2.868, 10.934], [9.304, 9.105, 8.034], [6.905, 5.936, 6.027], [1.547, 9.244, 5.866], [5.449, 5.414, 8.278], [9.769, 4.477, 8.495], [0.288, 3.91, 7.394], [2.596, 6.413, 5.989], [6.626, 0.439, 12.338], [10.462, 9.365, 5.587], [7.859, 9.989, 10.228], [6.982, 0.121, 7.001], [-0.095, 6.387, 17.439], [3.94, 5.05, 10.5], [2.14, 1.703, 5.877], [8.29, 2.883, 11.663], [2.987, 4.989, 11.813], [4.805, 9.402, 8.802], [7.857, 9.764, 5.933], [8.739, 3.371, 9.156], [1.691, 5.978, 11.58], [8.753, 5.523, 7.804], [1.642, 5.239, 5.391], [0.711, -0.012, 12.962], [5.622, 3.816, 6.126], [9.032, 7.354, 5.97], [8.516, 5.862, 6.24], [6.529, 0.282, 10.743], [4.952, 2.414, 6.475], [0.476, 8.809, 10.683], [9.152, 8.893, 6.398], [4.192, 6.049, 5.969], [2.104, 0.169, 5.325], [2.278, 7.878, 5.284], [9.487, 4.816, 5.379], [2.693, 1.901, 10.009], [10.03, 7.521, 11.047], [5.515, 5.344, 6.642], [2.284, 7.912, 8.366], [5.293, 9.824, 10.298], [2.138, 6.531, 7.544], [2.01, 1.713, 7.513], [8.917, 10.266, 9.057], [0.127, 5.998, 11.044], [9.768, 3.404, 12.079], [7.538, 3.069, 10.237], [3.814, 0.082, 8.393], [1.738, 9.137, 7.469], [0.117, 5.338, 9.568], [8.972, 5.383, 14.767], [5.861, 6.722, 10.709], [0.971, 0.089, 14.528], [5.848, 7.244, 12.265], [0.465, 4.179, 5.804], [3.65, 2.209, 5.527], [3.546, 5.494, 13.248], [7.036, 9.83, 23.53], [1.788, 2.819, 23.548], [10.179, 7.995, 18.633], [1.788, 9.823, 23.536], [4.231, 6.316, 23.597], [2.544, 8.307, 19.691], [5.66, 2.819, 22.056], [9.475, 2.823, 23.594], [7.035, 2.826, 23.524], [0.415, 9.824, 22.064], [9.477, 6.326, 23.588], [6.424, 5.18, 15.878], [7.433, -0.052, 15.08], [5.891, 8.535, 16.984], [8.247, 2.639, 19.264], [3.984, 8.097, 16.835], [7.167, 4.482, 19.592], [1.788, 6.326, 23.546], [4.231, 2.814, 23.592], [0.417, 2.825, 22.073], [0.378, 4.776, 19.003], [0.138, 3.602, 17.347], [9.8, 4.574, 21.778], [1.933, 1.05, 19.449], [1.824, 8.071, 21.584], [5.978, 9.924, 19.913], [3.204, 10.08, 19.787], [0.648, 6.674, 19.911], [7.072, 8.073, 21.579], [7.858, 9.761, 13.283], [9.798, 8.075, 21.772], [1.12, 5.327, 15.382], [1.827, 4.576, 21.591], [8.33, 8.074, 23.161], [3.08, 1.066, 23.169], [6.765, 1.175, 19.335], [3.136, 3.61, 16.014], [7.074, 4.581, 21.575], [9.642, 1.923, 18.031], [4.231, 9.816, 23.594], [10.093, 8.835, 16.575], [9.477, 9.824, 23.587], [8.327, 1.074, 23.158], [7.071, 1.074, 21.572], [8.832, 2.356, 16.184], [6.044, 6.101, 19.888], [9.799, 1.077, 21.774], [4.544, 1.067, 21.772], [0.586, 9.553, 19.833], [8.238, 8.117, 18.54], [4.549, 4.57, 21.781], [3.08, 8.066, 23.17], [5.838, 2.89, 19.949], [1.469, 9.852, 16.263], [8.327, 4.574, 23.161], [4.01, 1.915, 16.875], [5.661, 9.82, 22.062], [7.141, 8.179, 12.438], [2.229, 5.201, 18.278], [8.111, 7.719, 15.081], [1.824, 1.078, 21.584], [4.547, 8.068, 21.779], [8.906, 5.198, 19.191], [7.037, 6.325, 23.54], [0.479, 2.698, 19.774], [0.418, 6.324, 22.069], [5.666, 6.32, 22.066], [3.083, 4.567, 23.174], [10.168, 6.947, 15.497], [4.161, 7.622, 18.796], [0.67, 7.591, 14.016], [4.471, 7.956, 12.656], [2.627, 7.583, 13.453], [0.818, 0.751, 17.693], [3.211, 2.236, 18.606], [5.202, 2.58, 15.04], [7.858, 9.235, 16.745], [6.966, 1.881, 15.668], [5.88, 1.593, 17.499], [10.191, 2.857, 13.505], [6.261, 8.017, 19.225], [9.62, 10.389, 12.715], [3.735, 6.201, 16.087], [1.917, 8.383, 17.742], [2.392, 5.102, 16.59], [1.299, 9.207, 12.048], [4.714, 4.612, 14.782], [6.258, 5.998, 13.361], [8.253, 0.379, 18.061], [3.343, 0.095, 16.713], [7.364, 6.114, 14.771], [10.184, 3.722, 15.313], [2.847, 8.631, 15.242]]}, "run_times": ["melt and quench of 2 cells with the learned potential PET-MAD, 64 runs (165 atoms): 2,403 to 6,592 s each on 4 vCPUs (AMD EPYC, Intel Xeon).", "r²SCAN relaxation, 128 runs (165 atoms): 144 to 1,420 s each on 16 vCPUs (AMD EPYC, Intel Xeon).", "HSE06 single point, 4 runs (165 atoms): 436 to 690 s each on 16 vCPUs (AMD EPYC, Intel Xeon)."]}